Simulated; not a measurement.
{"formula": "BaMg2As2", "space_group": "I4/mmm", "property": "electric field gradients and quadrupole couplings", "method": {"name": "r²SCAN+rVV10", "program": "dft", "known_error": "In our tests on 74 crystals, 83 quadrupole couplings of various elements lay typically 10% from the measured ones, and within 25% four times in five, though small ones can be far off."}, "notes": ["The gradients are for atoms at rest. Vzz is the tensor's principal value of largest size. A coupling is the size of eQVzz/h, for the isotope's tabulated quadrupole moment Q (Stone, IAEA, INDC(NDS)-0833, 2021)."], "caution": "The crystal's structure or ground state is in some doubt; see the notes after the results.", "structure": {"cell": {"a": 4.314, "c": 13.715}, "sites": [["Ba", "2a", 0, 0, 0], ["Mg", "4d", 0, 0.5, 0.25], ["As", "4e", 0, 0, 0.3637]], "relaxed_in": "r²SCAN+rVV10", "starting_structure": "a calculated one from the Alexandria database"}, "values": {"sites": {"Ba": {"Vzz_1e21_V_per_m2": 0.97, "asymmetry": 0.0, "isotope": "137Ba", "quadrupole_coupling_size_MHz": 5.53, "highest_NQR_line_MHz": 2.77}, "Mg": {"Vzz_1e21_V_per_m2": 0.39, "asymmetry": 0.0, "isotope": "25Mg", "quadrupole_coupling_size_MHz": 1.9, "highest_NQR_line_MHz": 0.569}, "As": {"Vzz_1e21_V_per_m2": 0.91, "asymmetry": 0.0, "Vzz_axis": "along c", "isotope": "75As", "quadrupole_coupling_size_MHz": 6.83, "highest_NQR_line_MHz": 3.42}}}, "ground_state": {"method": "r²SCAN+rVV10", "program": "dft", "energy_above_hull_meV_per_atom": 30, "magnetic_order": "none"}, "notes_on_the_results": {"notes": ["By Löwdin's projections, As's p orbital along the axis of Vzz holds 1.55 electrons, and the two across it 1.55 each on average. These counts move charge from anions to cations, so they compare only between sites with like neighbours, and to about 0.03 electron. In our tests an imbalance of under 0.2 electron followed the gradient poorly.", "The remaining notes are on the crystal's structure and ground state.", "The crystal lies 30 meV per atom above another structure of this formula, one from the Materials Project in space group P-3m1.", "At its size, the gap in r²SCAN+rVV10 is typically 20 to 40% too narrow, by our tests, and can be under half the real one."]}, "run_times": {"this_property": ["r²SCAN+rVV10 single point with electric field gradients (5 atoms, 288 k-points): 7 s on 4 vCPUs (AMD EPYC).", "r²SCAN+rVV10 single point (5 atoms, 288 k-points): 8 s on 4 vCPUs (AMD EPYC).", "Together these used 60 vCPU-seconds."]}}